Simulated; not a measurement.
{"formula": "Rh5Pt4Zn", "space_group": "Pmmm", "property": "plasma frequency and Fermi velocity", "method": {"name": "r²SCAN", "program": "The DFT code and BoltzTraP2 26.3.1", "known_error": "In our tests on 28 metals, its plasma frequencies missed the measured ones by 13% in the median and were mostly too high, most of all in the magnets Fe and FeSn, at 1.7 and 2.6 times the measured."}, "notes": ["BoltzTraP2 interpolated the bands from 12005 irreducible k-points. The sums over the Fermi surface are at 300 K, without spin–orbit coupling. The plasma frequency is Drude's, unscreened. All electrons are taken to have one mean free path λ, which isn't calculated. Correlations that make electrons heavier are left out."], "values": {"plasma_frequency_eV": 5.04, "rms_fermi_velocity_1e5_m_per_s": 3.08, "resistivity_times_mean_free_path_1e-16_ohm_m2": 6.67, "lowest_plasma_frequency_eV": 4.13, "highest_plasma_frequency_eV": 6.07, "resistivity_times_mean_free_path_along_best_axis_1e-16_ohm_m2": 4.93, "resistivity_times_mean_free_path_along_worst_axis_1e-16_ohm_m2": 9.5}, "structure": {"cell": {"a": 2.736, "b": 3.83, "c": 13.667}, "sites": [["Rh", "1a", 0, 0, 0], ["Rh", "2q", 0, 0, 0.2029], ["Rh", "2q", 0, 0, 0.4037], ["Pt", "2t", 0.5, 0.5, 0.101], ["Pt", "2t", 0.5, 0.5, 0.3049], ["Zn", "1h", 0.5, 0.5, 0.5]], "relaxed_in": "r²SCAN", "starting_structure": "a calculated one from the Alexandria database"}, "ground_state": {"method": "r²SCAN", "program": "dft", "energy_above_hull_meV_per_atom": 76, "magnetic_order": "none"}, "notes_on_the_results": {"notes": ["The plasma frequency is 6.07 eV along a, 4.73 along b and 4.13 along c, with a root mean square of 5.04. On their own k-mesh, these sums have 1.47 states per eV and atom at the Fermi level.", "The resistivity times λ is 4.93 × 10⁻¹⁶ Ω m² along a, 7.05 along b and 9.50 along c, with a harmonic mean of 6.67."]}, "run_times": {"this_property": ["r²SCAN single point with band energies, 32 runs (10 atoms, 280 k-points): from 13 s (bands at 110 k-points) to 72 s (bands at 749 k-points) on 16 vCPUs, summing to 19 min.", "BoltzTraP2, band interpolation and Boltzmann transport, 4 runs (10 atoms, 19 bands): from 6 s (110 irreducible k-points) to 25 s (1,680 irreducible k-points) on 4 vCPUs (AMD EPYC), summing to 49 s.", "BoltzTraP2, band interpolation and Boltzmann transport, 2 runs (10 atoms, 19 bands): 81 s (4,496 irreducible k-points) and 10 min (12,005 irreducible k-points) on 32 vCPUs.", "Together these used 11 vCPU-hours."]}}